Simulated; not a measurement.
{"formula": "Rb(NH3)2S", "space_group": "C2/c", "property": "band gap", "method": {"name": "HSE06, without phonons or spin–orbit coupling", "program": "dft", "known_error": "In our tests HSE06 closed several narrow gaps, of up to 0.3 eV, and an optical one of 0.75 eV. A zero can also be false where the real crystal has a lower symmetry."}, "notes": ["The calculation keeps the crystal's symmetry, so it could miss a gap that needs orbitals or charges to order, or atoms to pair."], "caution": "The crystal's structure or ground state is in some doubt; see the notes after the results.", "values": {"band_gap_eV": 0.0}, "structure": {"cell": {"a": 6.18, "b": 19.02, "c": 4.956, "beta": 123.83}, "sites": [["Rb", "4e", 0, 0.0815, 0.25], ["N", "8f", 0.2068, 0.3223, 0.1615], ["H", "8f", 0.049, 0.2904, 0.073], ["H", "8f", 0.1319, 0.371, 0.0633], ["H", "8f", 0.2038, 0.1933, 0.9491], ["S", "4e", 0, 0.5148, 0.25]], "relaxed_in": "r²SCAN+rVV10", "starting_structure": "a calculated one from the Alexandria database"}, "ground_state": {"method": "r²SCAN+rVV10", "program": "dft", "energy_above_hull_meV_per_atom": 57, "band_gap_eV": 0.0, "magnetic_order": "none"}, "notes_on_the_results": {"notes": ["The bands touch, cross or nearly do, so any gap is under 0.05 eV.", "The band edges aren't followed once the gap has closed, so how far the bands overlap or have crossed is unknown.", "The remaining notes are on the crystal's structure and ground state.", "The ground state's bands, in r²SCAN+rVV10, touch or overlap only slightly, and that functional can close a real gap."]}, "run_times": {"this_property": ["HSE06 single point with band energies (20 atoms, 60 k-points, bands at 4 k-points): 33 s on 16 vCPUs (Intel Xeon)."]}}